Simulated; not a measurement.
{"formula": "Sn4SbAsTe2", "space_group": "P2/m", "property": "relaxed structure and formation energy", "method": {"name": "r²SCAN+rVV10", "program": "dft"}, "notes": ["A learned potential took the relaxation's first steps, and DFT finished it. No distortion of lower symmetry was looked for, except any that an order of spins or orbitals brings, so the crystal may be unstable against one.", "The values with spin–orbit coupling rest on a further run, with no atom moved. All the others leave it out.", "The hull is built from a list of measured and predicted phases of these elements, in the same method. Most of those were relaxed by a learned potential and then loosely by DFT, which in a few left the potential's cell as it was.", "The states at the Fermi level are averaged over about 0.1 eV.", "A label such as Sn1 counts that element's sites, in the structure's order.", "Our list of phases has no other structure of this formula, so none was compared."], "values": {"formation_energy_eV_per_atom": -0.125, "energy_above_hull_meV_per_atom": 45, "cohesive_energy_eV_per_atom": 3.22, "band_gap_eV": 0.0, "states_at_fermi_level_per_eV_per_atom": 0.56, "unenhanced_sommerfeld_coefficient_mJ_per_K2_per_mol_of_atoms": 1.32, "density_g_per_cm3": 6.77, "volume_Å3_per_atom": 28.41, "magnetic_order": "none", "formation_energy_with_spin_orbit_eV_per_atom": -0.119, "band_gap_with_spin_orbit_eV": 0.0, "states_at_fermi_level_with_spin_orbit_per_eV_per_atom": 0.56, "dimensions_of_bonding": 3, "is_polar": false, "nearest_neighbours_Å": {"Sn–As": 2.92, "Sn–Sb": 3.0, "Sn–Te": 3.1}, "neighbours": {"Sn1": "2 As at 2.93 Å, 1 Sb at 3.02 Å and 3 Te (1 at 3.12 and 2 at 3.17 Å)", "Sn2": "1 As at 2.92 Å, 2 Sb at 3.00 Å and 3 Te (2 at 3.10 and 1 at 3.21 Å) [SnAsTe₃, with angles of 86, 87, 93 and 178°]", "Sb": "6 Sn (4 at 3.00 and 2 at 3.02 Å) [octahedron, angles 86 to 94°]", "As": "6 Sn (2 at 2.92 and 4 at 2.93 Å)", "Te1": "6 Sn (4 at 3.17 and 2 at 3.21 Å)", "Te2": "6 Sn (4 at 3.10 and 2 at 3.12 Å)"}, "lowest_mixture_of_other_formulas": [{"formula": "SnTe", "space_group": "Fm-3m", "share_of_atoms": 0.5, "formation_energy_eV_per_atom": -0.283, "structure_is_from": "the Materials Project"}, {"formula": "Sn4As3", "space_group": "R-3m", "share_of_atoms": 0.292, "formation_energy_eV_per_atom": -0.087, "structure_is_from": "the Materials Project"}, {"formula": "SnSb", "space_group": "C2/m", "share_of_atoms": 0.167, "formation_energy_eV_per_atom": -0.014, "structure_is_by_analogy": true}, {"formula": "Sb", "share_of_atoms": 0.042}], "energy_above_that_mixture_meV_per_atom": 45}, "structure": {"cell": {"a": 7.449, "b": 4.258, "c": 7.585, "beta": 109.12}, "sites": [["Sn", "2m", 0.2658, 0, 0.7732], ["Sn", "2n", 0.2542, 0.5, 0.2307], ["Sb", "1a", 0, 0, 0], ["As", "1e", 0.5, 0.5, 0], ["Te", "1f", 0, 0.5, 0.5], ["Te", "1g", 0.5, 0, 0.5]], "relaxed_in": "r²SCAN+rVV10", "before_relaxation": {"source": "a calculated one from the Alexandria database", "space_group": "P2/m", "cell": {"a": 7.52, "b": 4.34, "c": 7.622, "beta": 108.84}, "sites": [["Sn", "2m", 0.267, 0, 0.7729], ["Sn", "2n", 0.2528, 0.5, 0.2312], ["Sb", "1a", 0, 0, 0], ["As", "1e", 0.5, 0.5, 0], ["Te", "1f", 0, 0.5, 0.5], ["Te", "1g", 0.5, 0, 0.5]]}}, "notes_on_the_results": {"notes": ["Through its 2 As and 3 Te, Sn1 shares edges with 8 Sn, and corners with 9 Sn (Sn–As/Te–Sn 87 to 180°). Through its 1 As and 3 Te, Sn2 shares edges with 5 Sn, and corners with 10 Sn (Sn–As/Te–Sn 87 to 180°). That count leaves out Sb.", "The formation energy is relative to grey Sn, rhombohedral Sb, grey As and trigonal Te.", "No moments survive from a start with parallel spins."], "on_the_method": {"known_error": "On compounds with a large volume per atom in our tests, it missed measured formation enthalpies by 0.06 eV per atom and volumes by 1.7% on average. Its competing phases and elements may have used any of our builds. Put on one zero, their energies agreed within 0.13 meV per atom in nine of ten, but about one magnetic run in fifty ended in another state."}}, "run_times": {"relaxation_and_ground_state": ["The learned potential PET-MAD, first guess at the structure, which DFT may not use (8 atoms): 14 s on 4 vCPUs (AMD EPYC).", "r²SCAN+rVV10 single point, 2 runs (8 atoms): 12 s (128 k-points, light settings) and 18 s (48 k-points, spin-polarised) on 4 vCPUs (AMD EPYC).", "r²SCAN+rVV10 single point, 2 runs (8 atoms): 8 s (128 k-points, spin-polarised, light settings) and 11 s (384 k-points) on 16 vCPUs (AMD EPYC).", "r²SCAN+rVV10 relaxation, 2 runs (8 atoms, 5 steps): 14 s (168 k-points) and 21 s (384 k-points) on 16 vCPUs (AMD EPYC).", "r²SCAN+rVV10 single point with band energies (8 atoms, 224 k-points, bands at 311 k-points): 14 s on 16 vCPUs (AMD EPYC).", "r²SCAN+rVV10 single point with density of states (8 atoms, 80 k-points, 640-point k-mesh for the density of states): 16 s on 16 vCPUs (AMD EPYC).", "r²SCAN+rVV10+SOC single point with density of states (8 atoms, 80 k-points, 640-point k-mesh for the density of states): 35 s on 16 vCPUs (AMD EPYC).", "Together these used 35 vCPU-minutes."]}}